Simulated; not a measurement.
{"formula": "La2RhCu2", "space_group": "C2/m", "property": "plasma frequency and Fermi velocity", "method": {"name": "r²SCAN", "program": "The DFT code and BoltzTraP2 26.3.1", "known_error": "In our tests on 28 metals, its plasma frequencies missed the measured ones by 13% in the median and were mostly too high, most of all in the magnets Fe and FeSn, at 1.7 and 2.6 times the measured."}, "notes": ["BoltzTraP2 interpolated the bands from 2017 irreducible k-points. The sums over the Fermi surface are at 300 K, without spin–orbit coupling. The plasma frequency is Drude's, unscreened. All electrons are taken to have one mean free path λ, which isn't calculated. Correlations that make electrons heavier are left out."], "values": {"plasma_frequency_eV": 2.71, "rms_fermi_velocity_1e5_m_per_s": 3.07, "resistivity_times_mean_free_path_1e-16_ohm_m2": 22.2, "lowest_plasma_frequency_eV": 2.36, "highest_plasma_frequency_eV": 3.07, "resistivity_times_mean_free_path_along_best_axis_1e-16_ohm_m2": 18.7, "resistivity_times_mean_free_path_along_worst_axis_1e-16_ohm_m2": 28.0}, "structure": {"cell": {"a": 10.76, "b": 4.06, "c": 11.637, "beta": 116.83}, "sites": [["La", "4i", 0.0624, 0, 0.3609], ["La", "4i", 0.2037, 0, 0.1193], ["Rh", "4i", 0.2736, 0, 0.6925], ["Cu", "4i", 0.3791, 0, 0.4199], ["Cu", "4i", 0.4872, 0, 0.106]], "relaxed_in": "r²SCAN", "starting_structure": "a calculated one from the Alexandria database"}, "ground_state": {"method": "r²SCAN", "program": "dft", "energy_above_hull_meV_per_atom": 53, "magnetic_order": "none"}, "notes_on_the_results": {"notes": ["The plasma frequency is 3.07 eV along b, 2.65 at 13° from [101] and 2.36 at 8° from [10−1], with a root mean square of 2.71. On their own k-mesh, these sums have 0.68 states per eV and atom at the Fermi level.", "The resistivity times λ is 18.7 × 10⁻¹⁶ Ω m² along b, 21.8 at 7° from [101] and 28.0 at 2° from [10−1], with a harmonic mean of 22.2."]}, "run_times": {"this_property": ["r²SCAN single point with band energies, 9 runs (10 atoms, 240 k-points): from 22 s (bands at 111 k-points) to 40 s (bands at 707 k-points) on 16 vCPUs (AMD EPYC), summing to 5.0 min.", "BoltzTraP2, band interpolation and Boltzmann transport, 4 runs (10 atoms, 7 bands): from 4 s (111 irreducible k-points) to 21 s (2,017 irreducible k-points) on 4 vCPUs (AMD EPYC), summing to 34 s.", "Together these used 82 vCPU-minutes."]}}